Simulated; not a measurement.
{"formula": "Zn2Fe3VO8", "space_group": "C2/m", "property": "infrared spectrum", "method": {"name": "r²SCAN+U (U = 2.5 eV on Fe and 1 eV on V), from the harmonic vibrations at Γ and the Born charges, with those charges from Berry phases, and with the electronic permittivity in HSE06", "program": "dft", "known_error": "In our tests of r²SCAN on 200 measured infrared and Raman lines of 41 crystals, half of the frequencies were within 1.6% and nine in ten within 7%, soft ones worst, but no intensity was compared with a measurement; none of those tests was on a magnet."}, "notes": ["In our tests HSE06's electronic permittivity was 5% below the measured one in MnO, and 7 to 25% below PBEsol+U's in four oxides.", "By symmetry, the optical modes are 9Ag + 6Bg, seen in Raman spectra alone; and 10Au + 14Bu, seen in infrared spectra alone.", "Only a few kinds of bond are examined in naming a mode's motion, so it may also stretch others.", "The magnetic order has less symmetry than the atoms, and the modes are averaged over its domains, so any splitting that it causes is left out.", "The lines are at their harmonic, transverse frequencies. Stability away from Γ wasn't calculated. Intensities are areas, averaged over directions and for a mole of the formula as it's written. A relative one has the largest as 100, and is null where symmetry forbids the line. Brackets give the direction of the field that is absorbed. Only the main shares of the kinetic energy are given.", "The remaining notes are on the crystal's structure and ground state.", "In our tests on oxides, the gap in r²SCAN with a U missed measured ones by 0.5 eV on average, and was about as often too wide as too narrow.", "r²SCAN+U can choose the wrong magnetic order, or give one to a crystal that really has none.", "With a U, an order of the d orbitals can distort a crystal far more than it really does."], "caution": "Some of these results are doubtful; see the notes after them.", "values": {"infrared_active_lines": 24, "strongest_line_cm-1": 354, "its_intensity_km_per_mol": 1632, "total_intensity_km_per_mol": 11048, "highest_polar_longitudinal_frequency_cm-1": 668, "lines": [{"frequency_cm-1": 123, "symmetry": "Au (∥ b)", "relative_intensity": 0, "raman_active": false, "kinetic_energy": "Fe 93%"}, {"frequency_cm-1": 138, "symmetry": "Au (∥ b)", "relative_intensity": 0, "raman_active": false, "kinetic_energy": "Fe 72%, V 18%"}, {"frequency_cm-1": 146, "symmetry": "Bu (⊥ b)", "relative_intensity": 0, "raman_active": false, "kinetic_energy": "Fe 70%, V 19%"}, {"frequency_cm-1": 150, "symmetry": "Au (∥ b)", "relative_intensity": 0, "raman_active": false, "kinetic_energy": "Zn 44%, Fe 43%"}, {"frequency_cm-1": 161, "symmetry": "Bu (⊥ b)", "relative_intensity": 6, "raman_active": false, "kinetic_energy": "Zn 45%, Fe 29%"}, {"frequency_cm-1": 173, "symmetry": "Bu (⊥ b)", "relative_intensity": 3, "raman_active": false, "kinetic_energy": "Zn 55%, Fe 21%"}, {"frequency_cm-1": 175, "symmetry": "Ag", "relative_intensity": null, "raman_active": true, "kinetic_energy": "Zn 94%"}, {"frequency_cm-1": 176, "symmetry": "Bg", "relative_intensity": null, "raman_active": true, "kinetic_energy": "Zn 95%"}, {"frequency_cm-1": 179, "symmetry": "Ag", "relative_intensity": null, "raman_active": true, "kinetic_energy": "Zn 94%"}, {"frequency_cm-1": 216, "symmetry": "Au (∥ b)", "relative_intensity": 5, "raman_active": false, "kinetic_energy": "Fe 63%, V 31%"}, {"frequency_cm-1": 230, "symmetry": "Bu (⊥ b)", "relative_intensity": 11, "raman_active": false, "kinetic_energy": "Fe 62%, V 31%"}, {"frequency_cm-1": 304, "symmetry": "Au (∥ b)", "relative_intensity": 68, "raman_active": false, "kinetic_energy": "Fe 52%, Zn 22%, O 20%"}, {"frequency_cm-1": 315, "symmetry": "Bu (⊥ b)", "relative_intensity": 78, "raman_active": false, "kinetic_energy": "Fe 49%, O 23%, Zn 20%"}, {"frequency_cm-1": 327, "symmetry": "Bg", "relative_intensity": null, "raman_active": true, "kinetic_energy": "O 100%"}, {"frequency_cm-1": 330, "symmetry": "Ag", "relative_intensity": null, "raman_active": true, "kinetic_energy": "O 100%"}, {"frequency_cm-1": 336, "symmetry": "Bg", "relative_intensity": null, "raman_active": true, "kinetic_energy": "O 100%"}, {"frequency_cm-1": 338, "symmetry": "Bu (⊥ b)", "relative_intensity": 45, "raman_active": false, "kinetic_energy": "Fe 53%, O 27%"}, {"frequency_cm-1": 345, "symmetry": "Bg", "relative_intensity": null, "raman_active": true, "kinetic_energy": "O 100%"}, {"frequency_cm-1": 354, "symmetry": "Bu (⊥ b)", "relative_intensity": 100, "raman_active": false, "kinetic_energy": "O 51%, Fe 27%, V 15%"}, {"frequency_cm-1": 356, "symmetry": "Au (∥ b)", "relative_intensity": 81, "raman_active": false, "kinetic_energy": "O 76%, Fe 20%"}, {"frequency_cm-1": 360, "symmetry": "Au (∥ b)", "relative_intensity": 4, "raman_active": false, "kinetic_energy": "O 89%"}, {"frequency_cm-1": 367, "symmetry": "Ag", "relative_intensity": null, "raman_active": true, "kinetic_energy": "O 100%"}, {"frequency_cm-1": 373, "symmetry": "Bu (⊥ b)", "relative_intensity": 54, "raman_active": false, "kinetic_energy": "O 73%, Fe 22%"}, {"frequency_cm-1": 393, "symmetry": "Bu (⊥ b)", "relative_intensity": 35, "raman_active": false, "kinetic_energy": "Fe 45%, O 39%"}, {"frequency_cm-1": 404, "symmetry": "Au (∥ b)", "relative_intensity": 36, "raman_active": false, "kinetic_energy": "O 80%"}, {"frequency_cm-1": 424, "symmetry": "Bu (⊥ b)", "relative_intensity": 61, "raman_active": false, "kinetic_energy": "O 37%, V 36%, Fe 26%", "motion": "stretches V–O"}, {"frequency_cm-1": 434, "symmetry": "Ag", "relative_intensity": null, "raman_active": true, "kinetic_energy": "O 95%", "motion": "stretches Zn–O"}, {"frequency_cm-1": 459, "symmetry": "Ag", "relative_intensity": null, "raman_active": true, "kinetic_energy": "O 95%", "motion": "stretches Zn–O"}, {"frequency_cm-1": 459, "symmetry": "Bg", "relative_intensity": null, "raman_active": true, "kinetic_energy": "O 97%", "motion": "stretches Zn–O"}, {"frequency_cm-1": 480, "symmetry": "Au (∥ b)", "relative_intensity": 0, "raman_active": false, "kinetic_energy": "O 99%"}, {"frequency_cm-1": 480, "symmetry": "Bu (⊥ b)", "relative_intensity": 2, "raman_active": false, "kinetic_energy": "O 98%"}, {"frequency_cm-1": 533, "symmetry": "Bu (⊥ b)", "relative_intensity": 14, "raman_active": false, "kinetic_energy": "O 81%", "motion": "stretches Zn–O"}, {"frequency_cm-1": 540, "symmetry": "Au (∥ b)", "relative_intensity": 37, "raman_active": false, "kinetic_energy": "O 80%", "motion": "stretches Zn–O and V–O"}, {"frequency_cm-1": 554, "symmetry": "Bu (⊥ b)", "relative_intensity": 36, "raman_active": false, "kinetic_energy": "O 82%", "motion": "stretches Zn–O"}, {"frequency_cm-1": 561, "symmetry": "Bg", "relative_intensity": null, "raman_active": true, "kinetic_energy": "O 99%"}, {"frequency_cm-1": 574, "symmetry": "Ag", "relative_intensity": null, "raman_active": true, "kinetic_energy": "O 99%"}, {"frequency_cm-1": 577, "symmetry": "Ag", "relative_intensity": null, "raman_active": true, "kinetic_energy": "O 99%"}, {"frequency_cm-1": 637, "symmetry": "Bu (⊥ b)", "relative_intensity": 0, "raman_active": false, "kinetic_energy": "O 94%", "motion": "stretches Zn–O"}, {"frequency_cm-1": 666, "symmetry": "Ag", "relative_intensity": null, "raman_active": true, "kinetic_energy": "O 100%", "motion": "stretches Zn–O"}]}, "structure": {"cell": {"a": 10.323, "b": 5.95, "c": 5.955, "beta": 124.81}, "sites": [["Zn", "4i", 0.3736, 0, 0.1227], ["Fe", "2a", 0, 0, 0], ["Fe", "4f", 0.25, 0.25, 0.5], ["V", "2c", 0, 0, 0.5], ["O", "4i", 0.238, 0, 0.2571], ["O", "4i", 0.2421, 0, 0.7215], ["O", "8j", 0.0087, 0.2288, 0.2628]], "relaxed_in": "r²SCAN+U (U = 2.5 eV on Fe and 1 eV on V)", "starting_structure": "a guess, made by putting other elements into another crystal's structure, and relaxing or resizing it with learned potentials"}, "ground_state": {"method": "r²SCAN+U", "program": "dft", "energy_above_hull_meV_per_atom": 0, "magnetic_order": "antiferromagnetic", "kind_of_order_is_decided_in_this_method": false}, "notes_on_the_results": {"notes": ["The second strongest line, at 356 cm⁻¹, is 81% as strong as the strongest, so a small error could make them change places.", "The Born charges, as means over directions and each element's atoms, are 2.38 for Zn, 3.63 for Fe, 2.79 for V and −2.30 for O. A line's dipole needn't follow from the mean Born charges, since their principal values run from 2.76 to 5.22 for Fe and from 1.90 to 3.92 for V.", "The remaining notes are on the crystal's structure and ground state.", "The crystal's structure is within 0.1 Å of space group R-3m.", "The crystal's relaxation began in space group R-3m with 14 atoms in the primitive cell, and didn't keep that symmetry.", "The magnetic order is undecided, since the lowest states are too close to rank with confidence.", "The gap depends on the order: in r²SCAN+U and on the same k-points, another state, with a net moment of 13.0 μB per formula unit, has a gap that is 0.40 eV narrower."]}, "run_times": {"this_property": ["r²SCAN+U finite-difference Γ-point phonons with their ground state (28 atoms, 81 k-points, spin-polarised): 34 min on 16 vCPUs (AMD EPYC).", "r²SCAN+U single point with Berry-phase polarisation, 51 runs (28 atoms, 7×7×7 k-mesh, spin-polarised): 91 s to 8.9 min each on 16 vCPUs, summing to 3.0 h.", "HSE06 single point (28 atoms, 30 k-points, spin-polarised): 16 min on 16 vCPUs (Intel Xeon).", "HSE06 DFPT permittivity and Born charges with their ground state (28 atoms, 30 k-points, further k-points of its own for the field's response, spin-polarised): 9.5 min on 32 vCPUs (AMD EPYC).", "Together these used 67 vCPU-hours."]}}